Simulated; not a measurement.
{"formula": "PbO2", "space_group": "P4_2/mnm", "property": "relaxed structure and ground state", "method": {"name": "revPBE", "program": "dft", "in_general": "The crystal is relaxed with density functional theory in a plane-wave PAW code, using revPBE, a GGA functional, with spin. DFT starts from a learned potential's guess (PET-MAD or PET-OMat) where that lies near the starting structure, and from the starting structure too where the guess goes far. A few collinear magnetic orders are tried wherever a moment survives, and the relaxation keeps the starting symmetry unless such an order lowers it. All this is at 0 K, for perfectly ordered crystals, without zero-point energy, spin–orbit coupling, a Hubbard U or long-range dispersion forces."}, "values": {"volume_Å3_per_atom": 15.16, "density_g_per_cm3": 8.73, "formation_energy_eV_per_atom": -0.649, "band_gap_eV": 0.0, "magnetic_order": "none"}, "structure": {"cell": {"a": 5.138, "c": 3.446}, "sites": [["Pb", "2a", 0, 0, 0], ["O", "4f", 0.3086, 0.3086, 0]], "relaxed_in": "revPBE", "starting_structure": "a measured one from the Crystallography Open Database", "before_relaxation": {"space_group": "P4_2/mnm", "cell": {"a": 4.958, "c": 3.388}, "sites": [["Pb", "2a", 0, 0, 0], ["O", "4f", 0.3072, 0.3072, 0]]}}, "measured": ["Measured at an unlisted temperature: a = 4.958 Å and c = 3.388 Å (Bolzan et al., Acta Crystallographica B, 1997; COD 9014175). The relaxed volume is 9.2% larger. In the measured cell, the relaxed fractional coordinates put every atom within 0.01 Å of its measured place."], "notes_on_the_results": {"notes": ["Relaxed PbO₂: space group P4_2/mnm, 6 atoms in the primitive cell, 15.16 Å³ per atom, 8.73 g/cm³", "Neighbours: Pb has 6 O (4 at 2.21 and 2 at 2.24 Å) [PbO₆ octahedron, angles 78 to 102°]. O has 3 Pb (2 at 2.21 and 1 at 2.24 Å). The shortest Pb–Pb distance is 3.45 Å.", "Formation energy: −0.649 eV per atom, from fcc Pb (space group Fm-3m) and O₂ molecules.", "Magnetism: no moments survive from a start with parallel spins.", "Band gap (revPBE): none, or under 0.05 eV, as the valence and conduction bands touch or nearly do. The density of states at the Fermi level, averaged over about 0.1 eV, is 0.10 per eV per atom."]}, "run_times": {"this_calculation": ["revPBE single point, 5 runs (6 atoms): from 4 s (175 k-points, spin-polarised, light settings) to 9 s (980 k-points) on 4 vCPUs (Intel Xeon), summing to 29 s.", "revPBE relaxation (6 atoms, 192 k-points, 7 steps): 8 s on 4 vCPUs (Intel Xeon).", "revPBE single point with band energies, 4 runs (6 atoms, 504 k-points): from 6 s (bands at 45 k-points) to 16 s (bands at 701 k-points) on 4 vCPUs (Intel Xeon), summing to 37 s.", "Together these used 4.9 vCPU-minutes."]}}